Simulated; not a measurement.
{"defect": "Ga in place of Hf", "place": "1.9 Å into the amorphous HfO₂ from interface 1, amorphous InGa₃Zn₂O₈ under amorphous HfO₂", "stack": "amorphous HfO₂ on amorphous InGa₃Zn₂O₈", "series": ["Ga on the Hf site of amorphous HfO₂ in a stack of amorphous HfO₂ on amorphous InGa₃Zn₂O₈, by its depth at interface 1, amorphous InGa₃Zn₂O₈ under amorphous HfO₂"], "model": "The clean cell has 260 atoms and is 11.0 × 11.0 Å in the plane. It repeats 14 Å of amorphous InGa₃Zn₂O₈ and 12 Å of amorphous HfO₂, with no vacuum. The periodic stack has 14 Å of amorphous InGa₃Zn₂O₈ and 12 Å of amorphous HfO₂, with two abrupt interfaces and no hydrogen. Both glasses were melted and quenched together, with walls to keep their cations from mixing, on the learned potential NEP89, and then annealed on the learned potential PET-MAD, while a restraint kept the layers from polarising along the normal. This one was chosen from 8 that r²SCAN relaxed, by their energies, gaps, built-in fields and odd coordinations. It was quenched as InGaZnO₄, and Ga then replaced half of the In, evenly in depth and on the sites with fewer neighbours. r²SCAN aged it by keeping whichever of 601 local disturbances lowered it, and relaxed its atoms and its period at a fixed area. The glass rearranged on that replacement, with atoms moving by up to 2.3 Å, so a site may have other neighbours than in the InGaZnO₄ stack. It is one model of many possible local structures.", "method": "Plane-wave PAW DFT in our DFT code, with waves that fade out about a cutoff of 510 eV and end at 561, the one k-point (¼, ¼, ¼) and 0.01 eV of Gaussian smearing. The meta-GGA r²SCAN and the screened hybrid HSE06 each relaxed all the atoms, at a fixed lattice. The learned potential PET-MAD, which knows no charge, relaxed 42 starts near this site and proposed 14 forms. Rough neutral single points, and then the relaxed states' orbitals, suggested which charges could be stable with the Fermi level between about 0.0 and 4.5 eV on HSE06's scale below. No charge past ±4 was tried, nor past ±2 in a cell that differs from the clean one only by an O atom or an added H. r²SCAN relaxed the likeliest forms, and some that were built by rule, with the charge +3, +2, +1, 0 or −1. In each charge that it held, it also relaxed any new form among the lowest two that another learned potential found from those forms and 32 or more distortions. That search had two rounds, whose starts and forms are counted together, repeats included. The second had more and other distortions, and handed up to twice as many forms to r²SCAN. HSE06 relaxed the lowest of them and further starts, with the charge +1, 0 or −1. Each charge's lowest state was then solved again, in every functional, with a free spin and a search for lower electronic states. A charge counts only if it stays at the defect. Its periodic images are removed by this study's own solution of Komsa and Pasquarello's model, with a Gaussian charge and a fitted dipole between layers of calculated permittivity, lined up at the far atoms. As a check, HSE06 relaxed each state again in a cell of twice the area, without that search. A layer's band edges are calculated apart, in the same functional on a k-mesh, and lined up by the potential at its inner atoms. They are the bulk material's, and lack a thin layer's confinement, though a monolayer's are those of the lone sheet. A crystal's have r²SCAN's shift from spin–orbit coupling, which nothing else has, and a glass's lie in the tails of its bands. No energy has vibrations or temperature.", "known_errors": "Against 10 measured levels of dangling bonds at Si and SiC under SiO₂, HSE06 was 0.58 eV off on average (28% of the gap). That failed our check, as it did no better between like cases than predicting no change. On Si its +1/0 levels were on average 0.31 eV too low (28%), and its 0/−1 levels 0.13 eV too high (12%). On SiC those of a C adatom over a second-layer C, which may not be the measured centre, were 2.01 eV too high (62%). Against 46 measured levels of main-group defects in bulk crystals, placed in the middle of such stacks' channels, HSE06 gave a value for 43, and was 0.13 eV off on average (7% of the gap). That missed our marks, but beat predicting no change between like cases. Against 24 measured levels of transition metals placed likewise, HSE06 was 0.18 eV off on average (13% of the gap). That passed our check. Against 9 measured levels in insulators, which are less surely assigned, HSE06 gave a value for 7, and was 0.54 eV off on average (8% of the insulator's calculated gap), mostly too low. That missed our marks, but beat predicting no change between like cases. Against 36 measured valence offsets at insulators, HSE06 was 0.73 eV off on average (36% of their size), mostly too low. That missed our marks, but beat predicting no change between like cases. HSE06's isotropic hyperfine couplings were a median of 22% from 9 measured ones. That missed our marks, but beat predicting no change between like cases. A 4×4 k-mesh moved r²SCAN's formation energies of seven defects by up to 0.03 eV (about 1%) in a stack on Si that is 12 Å wide, and a Si vacancy's by 0.18 eV (about 5%) in one of 11 Å. The search for forms had one round unless the method says two, and it can miss a lower one, above all in a glass. After one round, a harder search put some charge over 0.1 eV lower in r²SCAN in 18 of 70 random defects, by 0.55 eV on average (19% of those formation energies) and up to 1.3. After two, a third round did so in 8 of 50 others, by 0.47 eV on average (23% of those formation energies) and up to 1.0. A state with fewer than two unpaired electrons had our DFT code's light search for lower electronic states, and its standard one lowered none of 180 such states. In 139 defects, VASP's r²SCAN levels on the same structures differed by 0.02 eV on average (0.8% of the first layer's HSE06 gap).", "notes": ["In HSE06's charge +1 the stack's own anions have bonded to each other (O97–O193), which takes two holes. A level that makes such a bond may be the stack's own, and the search reaches it beside only some defects.", "In HSE06's charge +1 the atoms that have moved or rebonded reach nearly or right across the cell, so that form may need its own periodic images. ", "The defect may have further levels in its own layer's wider gap, since a charge whose orbital lies in the bands of amorphous InGa₃Zn₂O₈ can't be kept on it here.", "In HSE06 the valence band of amorphous HfO₂ reaches into the gap of amorphous InGa₃Zn₂O₈, to 0.55 eV, so a level or a Fermi level under that lies in that band."], "conventions": "Edges, levels and orbitals count from each functional's own valence edge of amorphous InGa₃Zn₂O₈, where that layer comes nearest to the defect. A formation energy has the Fermi level there, and exchanges atoms with α-Ga and hcp Hf. A solid element has its r²SCAN structure, a dense k-mesh, and no spin unless it's Cr, Mn, Fe, Co or Ni. A hybrid's energy for a metal is a doubtful zero, as the program often warned there of an unstable state, and its search lowered Co and Ni by 0.1 to 0.3 eV an atom. Atoms keep their numbers in the clean stack. The near atoms' places count from the defect's centre, with z across the layers. Each is at its periodic image nearest that, so a bond may cross the cell's edge. An IAO charge is an atom's charge in our DFT code's intrinsic atomic orbitals. A distortion includes any shift of whole layers against each other, which so small a cell can exaggerate.", "the_site_in_the_clean_stack_in_HSE06": {"atoms": [{"atom": "Hf178", "bonds_angstrom": ["O 2.042", "O 2.060", "O 2.081", "O 2.093", "O 2.116", "O 2.209"], "iao_charge": 1.55}]}, "band_edges_eV": {"HSE06": {"amorphous InGa₃Zn₂O₈": {"valence": 0.0, "conduction": 2.86}, "amorphous HfO₂": {"valence": 0.55, "conduction": 6.1}}, "HISS": {"amorphous InGa₃Zn₂O₈": {"valence": 0.0, "conduction": 3.81}, "amorphous HfO₂": {"valence": 0.59, "conduction": 6.94}}, "TASK": {"amorphous InGa₃Zn₂O₈": {"valence": 0.0, "conduction": 2.71}, "amorphous HfO₂": {"valence": 0.41, "conduction": 5.72}}, "r²SCAN": {"amorphous InGa₃Zn₂O₈": {"valence": 0.0, "conduction": 1.71}, "amorphous HfO₂": {"valence": 0.43, "conduction": 4.88}}}, "lowest held charges as the Fermi level rises through the gap of amorphous InGa₃Zn₂O₈": {"HSE06": ["+1", "−1"], "HISS": ["+1", "−1"], "TASK": ["+1", "−1"], "r²SCAN": ["+1", "−1"]}, "charge_transition_levels": [{"charges": "+1/0", "eV": {"HSE06": 2.19, "HISS": 2.79, "TASK": 0.92, "r²SCAN": 1.04}, "against amorphous InGa₃Zn₂O₈": {"in the gap": ["HSE06", "HISS", "TASK", "r²SCAN"]}, "in_HSE06": {"both_charges_can_be_the_lowest": false, "mass_weighted_distortion_angstrom_root_u": 18.8, "note": "The two charges differ in their bonds, so the distortion and any relaxation energy include that rebonding, which may have a barrier.", "from the edges of amorphous InGa₃Zn₂O₈, eV": {"over_valence": 2.19, "under_conduction": 0.67}, "from the edges of amorphous HfO₂, eV": {"over_valence": 1.64, "under_conduction": 3.91}}}, {"charges": "+1/−1", "eV": {"HSE06": 1.86, "HISS": 2.32, "TASK": 0.8, "r²SCAN": 0.92}, "against amorphous InGa₃Zn₂O₈": {"in the gap": ["HSE06", "HISS", "TASK", "r²SCAN"]}, "in_HSE06": {"both_charges_can_be_the_lowest": true, "mass_weighted_distortion_angstrom_root_u": 19.6, "note": "The two charges differ in their bonds, so the distortion and any relaxation energy include that rebonding, which may have a barrier.", "from the edges of amorphous InGa₃Zn₂O₈, eV": {"over_valence": 1.86, "under_conduction": 1.0}, "from the edges of amorphous HfO₂, eV": {"over_valence": 1.31, "under_conduction": 4.24}}}, {"charges": "0/−1", "eV": {"HSE06": 1.53, "HISS": 1.85, "TASK": 0.68, "r²SCAN": 0.8}, "against amorphous InGa₃Zn₂O₈": {"in the gap": ["HSE06", "HISS", "TASK", "r²SCAN"]}, "in_HSE06": {"both_charges_can_be_the_lowest": false, "mass_weighted_distortion_angstrom_root_u": 15.7, "note": "The two charges differ in their bonds, so the distortion and any relaxation energy include that rebonding, which may have a barrier.", "from the edges of amorphous InGa₃Zn₂O₈, eV": {"over_valence": 1.53, "under_conduction": 1.33}, "from the edges of amorphous HfO₂, eV": {"over_valence": 0.98, "under_conduction": 4.57}, "at the fixed atoms of charge 0": {"vertical_level_eV": 3.4, "relaxation_energy_eV": 1.88}, "eV in a cell of twice the area": 1.61}}], "U = E(q+1) + E(q−1) − 2E(q), in eV, by q": {"0": {"HSE06": -0.66, "HISS": -0.94, "TASK": -0.24, "r²SCAN": -0.23}}, "charge_states": [{"charge": "+1", "formation_energy_eV": {"HSE06": 4.76, "HISS": 4.63, "r²SCAN": 5.85}, "in_HSE06": {"net_spin_moment_mu_B": 0, "atoms": [{"atom": "Ga261", "bonds_angstrom": {"O113": 1.862, "O137": 1.877, "O88": 1.878, "O117": 1.921}, "bond_angles_degrees": [82.6, 101.6, 108.4, 109.1, 114.7, 135.9], "iao_charge": 1.05}, {"atom": "Ga2", "bonds_angstrom": {"O78": 1.88, "O90": 1.934, "O249": 1.945, "O195": 1.991, "O212": 2.001}, "iao_charge": 1.08, "iao_charge_in_the_clean_stack": 1.06}, {"atom": "O91", "bonds_angstrom": {"Hf147": 2.007, "Hf144": 2.049, "In23": 2.205}, "bond_angles_degrees": [101.9, 106.9, 144.2], "iao_charge": -0.77, "iao_charge_in_the_clean_stack": -0.76}, {"atom": "In23", "bonds_angstrom": {"O90": 2.118, "O259": 2.154, "O114": 2.165, "O91": 2.205, "O212": 2.245, "O196": 2.39}, "iao_charge": 1.2, "iao_charge_in_the_clean_stack": 1.18}, {"atom": "O113", "bonds_angstrom": {"Ga261": 1.862, "Zn57": 2.054, "Hf144": 2.094}, "bond_angles_degrees": [89.8, 112.6, 113.7], "iao_charge": -0.92, "iao_charge_in_the_clean_stack": -0.79}, {"atom": "Zn57", "bonds_angstrom": {"O85": 1.908, "O237": 2.054, "O113": 2.054, "O73": 2.069}, "bond_angles_degrees": [87.1, 93.7, 106.9, 112.7, 122.1, 137.6], "iao_charge": 1.52, "iao_charge_in_the_clean_stack": 1.52}, {"atom": "O193", "bonds_angstrom": {"O97": 1.461, "Hf179": 2.046, "Hf144": 2.224}, "bond_angles_degrees": [73.8, 87.0, 101.1], "iao_charge": -0.4, "iao_charge_in_the_clean_stack": -0.83}, {"atom": "O89", "bonds_angstrom": {"Hf147": 2.088, "Hf172": 2.089, "Hf174": 2.205}, "bond_angles_degrees": [102.4, 108.0, 149.1], "iao_charge": -0.79, "iao_charge_in_the_clean_stack": -0.81}], "new_bonds_angstrom": {"Zn57–O113": 2.05, "O64–Hf173": 2.15, "O73–Hf164": 2.7, "O88–Ga261": 1.88, "O89–Hf174": 2.21, "O97–Hf144": 2.3, "O97–O193": 1.46, "O113–Ga261": 1.86, "O117–Ga261": 1.92, "O137–Ga261": 1.88, "Hf172–O201": 2.3}, "broken_bonds_angstrom": {"Ga2–O91": 2.76, "In23–O113": 3.24, "Zn57–O193": 2.7, "O89–Hf173": 3.03, "O97–Hf172": 3.27, "Hf164–O201": 3.27}, "largest_move_of_a_host_atom_angstrom": {"within 5 Å": 1.16, "beyond": 0.53}, "included_correction_for_periodic_images_eV": -0.03, "near_atoms_angstrom": {"Ga261": [-0.42, -0.15, 0.07], "O113": [0.14, 0.79, -1.44], "O97": [1.82, 0.32, 0.63], "O88": [-0.34, 0.1, 1.92], "O137": [-0.31, -1.99, -0.28], "O193": [1.38, 1.72, 0.54], "O117": [-2.2, 0.52, 0.3], "Hf144": [2.19, 1.2, -1.46], "Zn57": [-0.25, 2.8, -1.31], "Hf164": [-1.9, 1.47, 2.2], "O252": [0.77, -2.31, 2.34], "Hf170": [1.14, -3.2, 0.57], "Hf163": [1.25, -0.49, 3.17], "O242": [2.81, -1.99, 0.52], "O73": [-0.85, 3.37, 0.59], "O91": [2.86, -0.65, -2.03], "O114": [-0.41, -2.05, -3.06], "Hf174": [-3.8, -0.52, -0.41], "O257": [-2.93, -0.45, -2.54], "O237": [1.66, 3.11, -2.0], "Hf179": [3.09, 2.2, 1.55], "In23": [1.47, -1.15, -3.67], "O212": [1.96, 1.04, -3.73], "Hf147": [3.63, -2.38, -1.36], "O259": [2.11, -3.01, -2.79], "O85": [-1.37, 4.07, -2.18], "Hf172": [4.47, -1.31, 1.59], "O196": [-0.09, -0.05, -5.1], "O195": [4.12, 2.09, -2.78], "O89": [5.22, -1.5, -0.35], "Ga2": [3.88, 0.72, -4.2], "O90": [3.21, -0.98, -4.86], "O78": [5.46, -0.19, -3.77], "O249": [4.43, 1.29, -5.98]}}, "higher_forms_without_the_electronic_search": {"HSE06": [{"eV_higher": 0.14, "net_spin_moment_mu_B": 0, "new_bonds_angstrom": {"Zn60–O213": 2.2, "O88–Ga261": 1.85, "O97–O242": 1.43, "O113–Ga261": 1.86, "O117–Ga261": 1.94, "O137–Ga261": 2.28, "Hf173–O201": 2.4, "O193–Ga261": 2.02}, "broken_bonds_angstrom": {"Zn60–O109": 2.74, "O97–Hf179": 2.89, "Hf164–O201": 3.11, "Hf166–O221": 3.18}}], "r²SCAN": [{"eV_higher": 0.08, "net_spin_moment_mu_B": 0, "new_bonds_angstrom": {"Zn60–O213": 2.2, "O88–Ga261": 1.86, "O97–O242": 1.47, "O113–Ga261": 1.86, "O117–Ga261": 1.94, "O137–Ga261": 2.22, "Hf173–O201": 2.45, "O193–Ga261": 2.04}, "broken_bonds_angstrom": {"Zn60–O109": 2.74, "O97–Hf179": 2.86, "Hf164–O201": 3.06}}, {"eV_higher": 0.14, "net_spin_moment_mu_B": 0, "new_bonds_angstrom": {"O73–Hf164": 2.54, "O88–Ga261": 1.87, "O97–O187": 1.5, "O113–Ga261": 1.86, "O117–Ga261": 1.94, "O137–Ga261": 2.02, "Hf173–O201": 2.33, "O193–Ga261": 2.16}, "broken_bonds_angstrom": {"Hf164–O201": 3.38, "Hf176–O221": 2.98}}, {"eV_higher": 0.33, "net_spin_moment_mu_B": 0, "new_bonds_angstrom": {"O88–O97": 1.45, "O88–Hf170": 2.48, "O88–Ga261": 1.98, "O89–Hf174": 2.39, "O113–Ga261": 1.84, "O117–Ga261": 1.86, "O120–Hf177": 2.28, "O137–Ga261": 1.98, "Hf166–O184": 2.47, "Hf171–O255": 2.41, "O193–Ga261": 2.04}, "broken_bonds_angstrom": {"Ga2–O91": 2.76, "O88–Hf164": 4.14, "O120–Hf153": 2.84, "Hf177–O232": 2.97}}, {"eV_higher": 0.42, "net_spin_moment_mu_B": 0, "new_bonds_angstrom": {"O64–Hf173": 2.2, "O88–Ga261": 1.82, "O89–Hf174": 2.27, "O113–O193": 1.51, "O113–Ga261": 1.89, "O117–Ga261": 1.85, "O137–Ga261": 1.83}, "broken_bonds_angstrom": {"Ga2–O91": 2.73, "In23–O113": 3.26, "O89–Hf173": 2.93, "Hf179–O193": 2.91}}]}}, {"charge": "0", "formation_energy_eV": {"HSE06": 6.95, "HISS": 7.42, "r²SCAN": 6.88}, "in_HSE06": {"net_spin_moment_mu_B": 1, "atoms": [{"atom": "Ga261", "bonds_angstrom": {"O113": 1.9, "O117": 1.907, "O88": 1.909, "O193": 2.021, "O137": 2.064}, "iao_charge": 1.02}, {"atom": "O187", "bonds_angstrom": {"Hf165": 2.148, "Hf172": 2.157, "Hf179": 2.344}, "bond_angles_degrees": [88.7, 109.1, 132.5], "iao_charge": -0.64, "iao_charge_in_the_clean_stack": -0.8}, {"atom": "O97", "bonds_angstrom": {"Hf172": 2.042, "Hf163": 2.1, "Hf179": 2.178}, "bond_angles_degrees": [113.0, 113.4, 120.7], "iao_charge": -0.56, "iao_charge_in_the_clean_stack": -0.77}], "new_bonds_angstrom": {"O88–Ga261": 1.91, "O113–Ga261": 1.9, "O117–Ga261": 1.91, "O137–Ga261": 2.06, "O193–Ga261": 2.02}, "largest_move_of_a_host_atom_angstrom": {"within 5 Å": 0.5, "beyond": 0.23}, "hirshfeld_spins": {"O187": 0.46, "O97": 0.46}, "hyperfine_couplings_MHz": [{"atom": "O97", "isotope": "O-17", "isotropic": -47.5, "principal_values": [-213.3, 35.0, 35.9]}, {"atom": "O187", "isotope": "O-17", "isotropic": -47.7, "principal_values": [-208.7, 32.3, 33.4]}, {"atom": "O242", "isotope": "O-17", "isotropic": -9.6, "principal_values": [-16.3, -6.3, -6.2]}, {"atom": "O131", "isotope": "O-17", "isotropic": -6.8, "principal_values": [-15.1, -2.8, -2.6]}], "included_correction_for_periodic_images_eV": 0.0, "near_atoms_angstrom": {"Ga261": [0.0, 0.0, 0.0], "O113": [0.67, 0.08, -1.78], "O117": [-1.69, 0.89, -0.04], "O88": [-0.25, 0.06, 1.89], "O193": [1.27, 1.56, 0.15], "O137": [-0.36, -2.02, -0.26], "O97": [2.55, -0.09, 1.71], "Hf144": [2.35, 1.23, -1.63], "Hf164": [-1.94, 1.37, 2.16], "Hf174": [-3.2, -0.25, -0.53], "O242": [2.61, -1.99, 0.27], "Zn57": [0.04, 3.24, -1.08], "O252": [0.71, -2.39, 2.35], "Hf170": [1.07, -3.25, 0.55], "Hf163": [1.2, -0.58, 3.25], "O257": [-2.71, -0.2, -2.61], "O114": [-0.49, -2.13, -3.09], "Hf179": [2.86, 2.05, 1.48], "Hf172": [4.12, -1.39, 1.59], "O187": [4.4, 0.57, 2.44], "Hf165": [3.92, 1.4, 4.37]}}, "change of HSE06's formation energy in a cell of twice the area, eV": 0.02, "higher_forms_without_the_electronic_search": {"r²SCAN": [{"eV_higher": 0.25, "net_spin_moment_mu_B": 1, "new_bonds_angstrom": {"O88–Ga261": 1.86, "O89–Hf174": 2.55, "O113–Ga261": 1.85, "O117–Ga261": 1.89, "O137–Ga261": 1.91}}]}}, {"charge": "−1", "formation_energy_eV": {"HSE06": 8.47, "HISS": 9.26, "r²SCAN": 7.69}, "in_HSE06": {"net_spin_moment_mu_B": 0, "atoms": [{"atom": "Ga261", "bonds_angstrom": {"O117": 1.902, "O88": 1.936, "O137": 1.962, "O193": 1.963, "O113": 2.11}, "iao_charge": 1.02}, {"atom": "Ga2", "bonds_angstrom": {"O78": 1.88, "O90": 1.939, "O212": 1.942, "O249": 1.949, "O195": 2.028}, "iao_charge": 1.07, "iao_charge_in_the_clean_stack": 1.06}, {"atom": "O91", "bonds_angstrom": {"Hf147": 1.981, "Hf144": 2.077, "In23": 2.239}, "bond_angles_degrees": [91.4, 106.0, 147.7], "iao_charge": -0.77, "iao_charge_in_the_clean_stack": -0.76}, {"atom": "Zn51", "bonds_angstrom": {"O257": 1.864, "O113": 1.995, "O114": 2.012, "O196": 2.098}, "bond_angles_degrees": [84.5, 88.7, 97.3, 101.7, 118.5, 143.3], "iao_charge": 1.53, "iao_charge_in_the_clean_stack": 1.54}, {"atom": "O209", "bonds_angstrom": {"Ga33": 1.769, "Zn59": 1.936, "In34": 2.076}, "bond_angles_degrees": [97.8, 128.1, 134.1], "iao_charge": -0.98, "iao_charge_in_the_clean_stack": -1.03}, {"atom": "O64", "bonds_angstrom": {"Hf146": 2.08, "Hf173": 2.152, "Hf159": 2.206}, "bond_angles_degrees": [97.7, 100.8, 149.8], "iao_charge": -0.8, "iao_charge_in_the_clean_stack": -0.82}, {"atom": "Hf180", "bonds_angstrom": {"O139": 2.063, "O87": 2.078, "O199": 2.088, "O239": 2.096, "O92": 2.18, "O246": 2.207}, "iao_charge": 1.6, "iao_charge_in_the_clean_stack": 1.6}, {"atom": "O89", "bonds_angstrom": {"Hf147": 2.067, "Hf172": 2.127, "Hf174": 2.389}, "bond_angles_degrees": [98.8, 126.4, 134.4], "iao_charge": -0.82, "iao_charge_in_the_clean_stack": -0.81}], "new_bonds_angstrom": {"Zn51–O113": 2.0, "O64–Hf173": 2.15, "O88–Ga261": 1.94, "O89–Hf174": 2.39, "O113–Ga261": 2.11, "O117–Ga261": 1.9, "O136–Hf147": 2.75, "O137–Ga261": 1.96, "O193–Ga261": 1.96}, "broken_bonds_angstrom": {"Ga2–O91": 2.6, "Zn51–O209": 3.36, "O64–Hf180": 2.92, "O89–Hf173": 2.93, "O109–Hf147": 3.03}, "largest_move_of_a_host_atom_angstrom": {"within 5 Å": 1.09, "beyond": 0.51}, "included_correction_for_periodic_images_eV": 0.07, "near_atoms_angstrom": {"Ga261": [-0.14, -0.03, 0.0], "O193": [1.13, 1.46, 0.03], "O88": [-0.36, 0.03, 1.92], "O137": [-0.25, -1.96, -0.31], "O117": [-1.88, 0.74, 0.01], "O113": [0.45, 0.19, -2.01], "O97": [2.29, -0.27, 1.51], "Hf144": [2.25, 1.26, -1.73], "Hf164": [-2.01, 1.29, 2.19], "Zn51": [-1.08, -0.24, -3.21], "Hf163": [1.18, -0.62, 3.17], "O252": [0.7, -2.45, 2.32], "Zn57": [0.06, 3.29, -1.1], "Hf170": [1.11, -3.34, 0.52], "Hf174": [-3.54, -0.39, -0.39], "O257": [-2.78, -0.38, -2.47], "O242": [2.88, -2.38, 0.33], "O114": [-0.42, -2.13, -3.08], "O91": [3.18, -0.56, -2.1], "In23": [1.55, -1.17, -3.51], "O212": [2.12, 1.11, -3.91], "Hf172": [4.1, -1.27, 1.66], "O139": [-2.77, -3.1, 2.13], "Hf147": [3.93, -2.24, -1.37], "O196": [-0.05, -0.05, -5.03], "O92": [-1.83, -2.17, 4.28], "Hf146": [-2.65, 4.49, 0.75], "O195": [4.19, 2.11, -2.81], "O89": [5.3, -1.36, -0.1], "Hf173": [-4.1, -3.67, 0.69], "Ga33": [-0.55, -3.24, -4.58], "Ga2": [3.98, 0.69, -4.24], "O90": [3.29, -1.03, -4.81], "O239": [-1.47, 5.35, 2.41], "Hf180": [-2.24, -4.25, 3.76], "O87": [-0.34, -4.45, 4.57], "O209": [-1.6, -2.4, -5.73], "O78": [-5.39, -0.17, -3.84], "O246": [-4.12, -3.32, 4.44], "In34": [-1.22, -0.65, -6.77], "Hf159": [-5.17, 3.84, 2.79], "O64": [-4.08, -5.48, 1.85], "O249": [4.49, 1.27, -6.03], "Zn59": [-3.36, -2.75, -6.45], "O199": [-2.58, -5.46, 5.42]}}, "change of HSE06's formation energy in a cell of twice the area, eV": 0.11, "higher_forms_without_the_electronic_search": {"HSE06": [{"eV_higher": 0.14, "net_spin_moment_mu_B": 0, "new_bonds_angstrom": {"O88–Ga261": 1.91, "O113–Ga261": 1.92, "O117–Ga261": 1.93, "O137–Ga261": 2.07, "O193–Ga261": 2.01}}], "r²SCAN": [{"eV_higher": 0.08, "net_spin_moment_mu_B": 0, "new_bonds_angstrom": {"O88–Ga261": 1.91, "O113–Ga261": 1.92, "O117–Ga261": 1.93, "O137–Ga261": 2.07, "O193–Ga261": 2.02}}]}}], "to_add_to_HSE06's_formation_energies_eV": {"with Hf from amorphous HfO₂ that is in equilibrium with the element O": -10.39}, "charges_tried_and_not_held": {"r²SCAN": {"+3": "a hole lay in the stack's own filled states, wholly or in part", "+2": "a hole lay in the stack's own filled states, wholly or in part"}}, "agreement_of_the_functionals": {"formation_energies_of_one_sign": "3 of 3"}, "run_times": ["r²SCAN relaxation in our DFT code, 22 runs (260 atoms): 170 to 2,805 s each on 16 vCPUs (AMD EPYC, AMD EPYC 9755, Intel Xeon, Intel Xeon 6975P-C).", "search of the defect's forms with the learned potential PET-MAD, 2 runs (260 atoms): 224 to 264 s each on 16 vCPUs (AMD EPYC).", "r²SCAN single point with a search for lower states in our DFT code, 5 runs (260 atoms): 198 to 382 s each on 32 vCPUs (AMD EPYC, Intel Xeon).", "r²SCAN rough single points on the proposed forms in our DFT code, 3 runs (260 atoms): 188 to 248 s each on 16 vCPUs (AMD EPYC, Intel Xeon).", "relaxations with a learned potential, and not DFT, 6 runs (260 atoms): 8 to 15 s each on one shared H100.", "HSE06 relaxation in our DFT code, 7 runs (260 atoms): 291 to 1,944 s each on 32 vCPUs (AMD EPYC, Intel Xeon).", "HSE06 single point with a search for lower states in our DFT code, 5 runs (260 atoms): 1,134 to 2,718 s each on 32 vCPUs (AMD EPYC, Intel Xeon).", "HISS single point with a search for lower states in our DFT code, 4 runs (260 atoms): 1,332 to 2,935 s each on 32 vCPUs (AMD EPYC, Intel Xeon).", "TASK single point with a search for lower states in our DFT code, 4 runs (260 atoms): 204 to 423 s each on 32 vCPUs (AMD EPYC, Intel Xeon).", "HSE06 relaxation in our DFT code (520 atoms): 54 s on one H200.", "HSE06 relaxation in our DFT code, 3 runs (520 atoms): 77 to 169 s each on one H100."]}